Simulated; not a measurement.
{"formula": "Sc2ZrPt2", "space_group": "P4/mbm", "property": "orbital make-up of the electronic states", "method": {"name": "r²SCAN, with Löwdin's projections of the states", "program": "our DFT code", "known_error": "In our tests on 61 crystals, our DFT code and VASP agreed within 0.05 eV on a centre and 1 point on a share nine times in ten, but another choice of orbitals often changes a share by 10 to 60% of itself, and typically moves a centre by 0.1 eV, or by 0.3 for an early metal's d and 0.7 for a metal's p."}, "notes": ["Our DFT code projects the states on free atoms' orbitals, made orthogonal by Löwdin's method, and our own script averages over energy, so counts and shares are approximate.", "A shell's centre is the mean energy of the middle 80% of its filled states, over all its element's atoms, and its marks are the means around their 10% and 90% points. Its count includes its share of the bonds, so a formally empty shell has one too.", "Energies are from the Fermi level, and states are counted down to −12 eV, or −17 for Sc 3d and Zr 4d. A shell may have gaps between its marks, so its centre is a mean and needn't be a level. Weight in a distant band can pull a mark far out, and the centre too.", "Densities of states are of both spins, and are converged to about 5%, except beside narrow peaks and in dips. Those at the Fermi level are averaged over about 0.1 eV, so beside a steep edge they take in its tail.", "The rest of the states lies in shells that aren't named, such as most elements' outer s, or in no orbital, as between the atoms. Most metals' empty p shells aren't projected on, so their neighbours' counts and shares take in part of that weight.", "The d shell of Sc is wide enough to take in part of the neighbours' states, so its weight in the filled states and at the Fermi level can be too high.", "These states are calculated without spin–orbit coupling, which would split Pt 5d."], "values": {"filled_shells": {"Sc 3d": {"electrons_per_atom": 1.7, "centre_eV": -2.49, "lower_mark_eV": -5.0, "upper_mark_eV": -0.2}, "Zr 4d": {"electrons_per_atom": 3.1, "centre_eV": -2.06, "lower_mark_eV": -4.8, "upper_mark_eV": -0.2}, "Pt 5d": {"electrons_per_atom": 9.0, "centre_eV": -3.96, "lower_mark_eV": -4.9, "upper_mark_eV": -2.7}}, "states_at_the_fermi_level_per_eV_per_atom": 0.88, "mean_states_per_eV_per_atom_in_ranges_from_the_fermi_level": {"−1.5 to 0 eV": 0.6, "−0.3 to 0 eV": 0.79, "0 to 0.3 eV": 1.18, "0 to 1.5 eV": 1.15}, "shares_at_the_fermi_level_percent": {"Sc 3d": 40, "Zr 4d": 33, "Pt 5d": 8, "the rest": 19}, "states_at_the_fermi_level_per_eV_per_atom_of_its_element": {"Sc 3d": 0.88, "Zr 4d": 1.46, "Pt 5d": 0.18}}, "structure": {"cell": {"a": 7.272, "c": 3.728}, "sites": [["Sc", "4g", 0.1621, 0.6621, 0], ["Zr", "2b", 0, 0, 0.5], ["Pt", "4h", 0.362, 0.862, 0.5]], "relaxed_in": "r²SCAN", "starting_structure": "a calculated one from the Alexandria database"}, "ground_state": {"method": "r²SCAN", "program": "our DFT code", "energy_above_hull_meV_per_atom": 102, "magnetic_order": "none"}, "notes_on_the_results": {"notes": ["Within 1.5 eV of the Fermi level the density of states, per eV and atom and averaged over about 0.1 eV, is highest (1.66) at +0.35 eV. It stays above half of that from −0.08 to +0.83 eV. Within 1.5 eV of the Fermi level it is lowest (0.33) at −1.15 eV."]}, "run_times": {"this_property": ["Our DFT code, r²SCAN single point with density of states (10 atoms, 250 k-points, 1,458-point k-mesh for the density of states): 24 s on 16 vCPUs (Intel Xeon)."]}}